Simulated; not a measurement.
{"formula": "MgTi3Rh4", "space_group": "R-3m", "property": "electric field gradients and quadrupole couplings", "method": {"name": "r²SCAN", "program": "dft", "known_error": "In our tests on 74 crystals, 83 quadrupole couplings of various elements lay typically 10% from the measured ones, and within 25% four times in five, though small ones can be far off."}, "notes": ["The gradients are for atoms at rest. Vzz is the tensor's principal value of largest size. A coupling is the size of eQVzz/h, for the isotope's tabulated quadrupole moment Q (Stone, IAEA, INDC(NDS)-0833, 2021). A site's number counts its element's sites in the structure's order."], "caution": "Some of these results are doubtful; see the notes after them.", "values": {"sites": {"Mg": {"Vzz_1e21_V_per_m2": 0.22, "asymmetry": 0.0, "isotope": "25Mg", "quadrupole_coupling_size_MHz": 1.06, "highest_NQR_line_MHz": 0.319}, "Ti1": {"Vzz_1e21_V_per_m2": -0.19, "asymmetry": 0.0, "Vzz_axis": "along c (towards a neighbouring Rh)", "isotope": "49Ti", "quadrupole_coupling_size_MHz": 1.13, "highest_NQR_line_MHz": 0.241}, "Ti2": {"Vzz_1e21_V_per_m2": 0.01}, "Rh1": {"Vzz_1e21_V_per_m2": -0.51, "asymmetry": 0.0}, "Rh2": {"Vzz_1e21_V_per_m2": 1.39, "asymmetry": 0.0}}}, "structure": {"cell": {"a": 4.367, "c": 21.401}, "sites": [["Mg", "3a", 0, 0, 0], ["Ti", "3b", 0, 0, 0.5], ["Ti", "6c", 0, 0, 0.2527], ["Rh", "6c", 0, 0, 0.129], ["Rh", "6c", 0, 0, 0.3789]], "relaxed_in": "r²SCAN", "starting_structure": "a calculated one from the Alexandria database"}, "ground_state": {"method": "r²SCAN", "program": "dft", "energy_above_hull_meV_per_atom": 22, "magnetic_order": "none"}, "notes_on_the_results": {"notes": ["At Mg, Rh1 and Rh2, a coarser mesh of k-points may change the gradient by up to a quarter, or by 0.04 × 10²¹ V/m² where it is small.", "At Ti2 the asymmetry comes out as 0.00, with Vzz along c (towards a neighbouring Rh), and 49Ti's coupling and highest NQR line as 0.035 and 0.007 MHz. Only Vzz is given as a value, and it shows only that the gradient is near zero, since in a metal so small a one may be mostly the k-mesh's noise."]}, "run_times": {"this_property": ["r²SCAN single point with electric field gradients (8 atoms, 4,000 k-points): 19 s on 16 vCPUs (AMD EPYC).", "r²SCAN single point with electric field gradients (8 atoms, 1,728 k-points): 36 s on 4 vCPUs (AMD EPYC).", "Together these used 7.5 vCPU-minutes."]}}